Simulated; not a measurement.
{"formula": "LuNi2B2C", "space_group": "I4/mmm", "property": "sound speeds, the Debye temperature, and rough estimates of the thermal conductivity", "method": {"name": "Christoffel's equation for sound, starting from the crystal as relaxed in revPBE", "program": "dft", "run_in": "revPBE", "by_quantity": ["Debye temperature, longitudinal speed of sound, transverse speed of sound: revPBE, from the elastic constants"], "in_general": "The elastic constants, from strained cells in the ground state's own method, give the speeds and the Debye temperature. Cahill's model gives the conductivity of a glass, and Slack's formula a rough one for the crystal, with no scattering calculated and the anharmonicity guessed from Poisson's ratio. In our test on 51 measured crystals, with r²SCAN's elastic constants, Slack's was typically off by a factor of 2.6, either way. The ground state's own program gives the stresses. Our own scripts fit the elastic constants to them, and apply the published formulas."}, "values": {"longitudinal_sound_speed_of_a_polycrystal_in_km/s": 5.77, "shear_sound_speed_of_a_polycrystal_in_km/s": 2.95, "Debye_mean_of_the_sound_speeds_in_km/s": 3.27, "highest_sound_speed_in_any_direction_in_km/s": 6.38, "lowest_sound_speed_in_any_direction_in_km/s": 2.55, "acoustic_impedance_of_a_polycrystal_in_MRayl": 48.3, "Debye_temperature_from_the_elastic_constants_in_K": 440, "least_lattice_thermal_conductivity_at_300_K_by_Cahill's_model_in_W/(m_K)": 1.13, "lattice_thermal_conductivity_at_300_K_by_Slack's_formula_in_W/(m_K)": null}, "structure": {"cell": {"a": 3.49, "c": 10.621}, "sites": [["Lu", "2a", 0, 0, 0], ["Ni", "4d", 0, 0.5, 0.25], ["B", "4e", 0, 0, 0.359], ["C", "2b", 0, 0, 0.5]], "relaxed_in": "revPBE", "starting_structure": "a calculated one from the Materials Project"}, "notes_on_the_results": {"notes": ["Sound, from the elastic constants by the DFT code's revPBE: in a polycrystal 5.77 km/s lengthwise and 2.95 in shear, from a bulk modulus of 181 GPa, a shear modulus of 73.0 GPa and a density of 8.37 g/cm³. Its acoustic impedance is 48.3 MRayl.", "The three waves' speeds in km/s are 5.65, 3.99 and 2.55 along a; 5.98, 2.55 and 2.55 along c. Over all directions they range from 2.55 to 6.38.", "Debye temperature: 440 K, from a mean speed of 3.27 km/s, which is over the single crystal's directions and weights the slowest waves most.", "Cahill's model gives 1.13 W/(m K) at 300 K for the conductivity that its lattice would have as a glass, which is roughly the least that it could have.", "In revPBE it is a metal, whose electrons carry and scatter heat, so Slack's estimate is left out."]}, "run_times": {"this_calculation": ["revPBE relaxation in a fixed cell for the elastic constants, 4 runs (6 atoms, 19×19×19 k-mesh, 4 steps): 33 s to 2.5 min each on 16 vCPUs, summing to 6.2 min."]}}